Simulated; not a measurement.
{"material": "Cu₃Au(111) on Ni₂Si(100) (Co₂Si structure)", "family": "metal films on silicides and a germanide", "design": {"metal": "Cu3Au(111)", "substrate": "Ni2Si(100)"}, "interface": "Cu₃Au(111) on Ni₂Si(100) (Co₂Si structure)", "metal_structure": "L1₂", "model": "A clean film on a clean face, at 0 K. It is strained to a common cell with at least six of its atoms to a layer, and never to a smaller one or a multiple of that, even where the two lattices match, so it usually meets the face at many different sites. The work of adhesion is the work to part them, or twice the metal's surface energy if that is less. The contact angle follows from it by the Young–Dupré equation.", "method": "r²SCAN+rVV10 with PAW at 450 eV, in the DFT code. The learned potential PET-MAD searched for the face's reconstruction and the film's placing, and DFT relaxed the lowest that it found, with the ceramic's lower half held and the film's outer layers rigid. There is no dipole correction. Each material's crystal and surface energy, and an insulator's band edges, were calculated once beforehand, and aren't among this design's timed runs.", "check_against_measurements": {"summary": "No measurement of wetting was found for these crystals, so the values are unchecked. On insulating oxides and halides, the same method's changes were 0.73 J/m² off, against 0.84 for predicting none.", "properties": {}}, "known_limit": "The work to part is the strained film's, while the metal's surface energy is the unstrained one. The contact angle, the cap on the work of adhesion and any interface energy therefore mix the two, and may be biased where the strain changes the film's area by over 5%, as it does in this cell. The size of that bias wasn't calculated.", "warnings": ["To fit the cell, the film is strained by over 7% in one direction, far more than a thick film would hold. The work to part is that strained film's, while the metal's surface energy, which sets the contact angle and caps the work of adhesion, is the unstrained one.", "The film is perfectly ordered, and none of its elements is let gather at a face. Its contact angle is only formal."], "caution": "Some of these results are doubtful; see the notes after them.", "work_of_adhesion_J_per_m2": 3.0, "work_to_part_J_per_m2": 3.0, "work_to_part_before_sides_relax_J_per_m2": 3.77, "work_to_part_by_PET_MAD_J_per_m2": 2.45, "given_back_as_sides_relax_J_per_m2": {"film": 0.55, "ceramic": 0.22}, "contact_angle_degrees": 33, "metal_surface_energy_J_per_m2": 1.63, "ceramic_surface_energy_mean_of_both_faces_J_per_m2": 2.29, "first_layer_above_highest_ceramic_atom_angstrom": 1.56, "first_layer_to_nearest_ceramic_atom": {"Au–Ni": {"least_angstrom": 2.54, "mean_angstrom": 2.65, "film_atoms": 6, "film_atoms_near_the_least": 6, "near_means_within_angstrom": 0.35}, "Au–Si": {"least_angstrom": 2.66, "mean_angstrom": 3.07, "film_atoms": 6, "film_atoms_near_the_least": 3, "near_means_within_angstrom": 0.35}, "Cu–Ni": {"least_angstrom": 2.29, "mean_angstrom": 2.5, "film_atoms": 18, "film_atoms_near_the_least": 17, "near_means_within_angstrom": 0.35}, "Cu–Si": {"least_angstrom": 2.29, "mean_angstrom": 2.76, "film_atoms": 18, "film_atoms_near_the_least": 8, "near_means_within_angstrom": 0.35}}, "in_the_top_angstrom_of_a_cell_of_the_bare_face": "2 Ni and 2 Si", "area_angstrom2": 129.2, "film_principal_strains": [-0.019, -0.0821], "angle_as_laid_between_film_shortest_in_plane_bond_and_face_shortest_repeat_degrees": 13.3, "k_mesh": [3, 2, 1], "crystals": ["Ni₂Si is indexed in Pnma, with a = 4.908 Å, b = 3.693 Å, c = 6.997 Å, as DFT relaxed it. It started from the Crystallography Open Database's entry 2310985, which PET-MAD relaxed first.", "Cu₃Au is indexed in Pm-3m, with a = 3.716 Å, as DFT relaxed it. It started from the Crystallography Open Database's entry 9013496, which PET-MAD relaxed first."], "structure_relaxed_by_PET_MAD": {"cell_angstrom": [[-7.386, 6.997, 0.0], [-11.08, -6.997, 0.0], [0.0, 0.0, 28.757]], "elements": ["Ni", "Ni", "Ni", "Ni", "Ni", "Ni", "Ni", "Ni", "Ni", "Ni", "Si", "Si", "Si", "Si", "Si", "Si", "Si", "Si", "Si", "Si", "Ni", "Ni", "Ni", "Ni", "Ni", "Ni", "Ni", "Ni", "Ni", "Ni", "Ni", "Ni", "Ni", "Ni", "Ni", "Ni", "Ni", "Ni", "Ni", "Ni", "Si", "Si", "Si", "Si", "Si", "Si", "Si", "Si", "Si", "Si", "Ni", "Ni", "Ni", "Ni", "Ni", "Ni", "Ni", "Ni", "Ni", "Ni", "Ni", "Ni", "Ni", "Ni", "Ni", "Ni", "Ni", "Ni", "Ni", "Ni", "Si", "Si", "Si", "Si", "Si", "Si", "Si", "Si", "Si", "Si", "Ni", "Ni", "Ni", "Ni", "Ni", "Ni", "Ni", "Ni", "Ni", "Ni", "Ni", "Ni", "Ni", "Ni", "Ni", "Ni", "Ni", "Ni", "Ni", "Ni", "Si", "Si", "Si", "Si", "Si", "Si", "Si", "Si", "Si", "Si", "Ni", "Ni", "Ni", "Ni", "Ni", "Ni", "Ni", "Ni", "Ni", "Ni", "Cu", "Cu", "Cu", "Cu", "Cu", "Cu", "Cu", "Cu", "Cu", "Cu", "Cu", "Cu", "Cu", "Cu", "Cu", "Cu", "Cu", "Cu", "Au", "Au", "Au", "Au", "Au", "Au", "Cu", "Cu", "Cu", "Cu", "Cu", "Cu", "Cu", "Cu", "Cu", "Cu", "Cu", "Cu", "Cu", "Cu", "Cu", "Cu", "Cu", "Cu", "Au", "Au", "Au", "Au", "Au", "Au", "Cu", "Cu", "Cu", "Cu", "Cu", "Cu", "Cu", "Cu", "Cu", "Cu", "Cu", "Cu", "Cu", "Cu", "Cu", "Cu", "Cu", "Cu", "Au", "Au", "Au", "Au", "Au", "Au", "Cu", "Cu", "Cu", "Cu", "Cu", "Cu", "Cu", "Cu", "Cu", "Cu", "Cu", "Cu", "Cu", "Cu", "Cu", "Cu", "Cu", "Cu", "Au", "Au", "Au", "Au", "Au", "Au"], "positions_angstrom": [[-13.852, 2.156, 5.5], [-10.159, 2.156, 5.5], [-6.466, 2.156, 5.5], [-2.773, 2.156, 5.5], [-10.159, -4.841, 5.5], [-6.466, -0.36, 6.156], [-2.772, -0.36, 6.156], [-17.545, -0.36, 6.156], [-13.852, -0.36, 6.156], [-10.159, -0.36, 6.156], [-6.465, -2.65, 6.143], [-10.159, 4.346, 6.143], [-6.465, 4.346, 6.143], [-13.852, -2.65, 6.143], [-10.159, -2.65, 6.143], [-12.006, 0.926, 6.118], [-8.312, 0.926, 6.118], [-4.619, 0.926, 6.118], [-12.006, -6.071, 6.118], [-15.699, 0.926, 6.118], [-12.005, 3.131, 6.807], [-8.312, 3.131, 6.807], [-4.619, 3.131, 6.807], [-12.005, -3.866, 6.807], [-8.312, -3.866, 6.807], [-4.619, -1.458, 7.31], [-8.312, 5.539, 7.31], [-15.699, -1.458, 7.31], [-12.005, -1.458, 7.31], [-8.312, -1.458, 7.31], [-13.851, 1.484, 7.817], [-10.158, 1.484, 7.817], [-6.465, 1.484, 7.817], [-2.772, 1.484, 7.817], [-10.158, -5.513, 7.817], [-6.464, -3.036, 8.434], [-10.157, 3.96, 8.434], [-6.464, 3.96, 8.434], [-13.851, -3.036, 8.434], [-10.157, -3.036, 8.434], [-6.465, -0.737, 8.528], [-2.772, -0.737, 8.528], [-17.545, -0.737, 8.528], [-13.852, -0.737, 8.528], [-10.159, -0.737, 8.528], [-12.004, 2.696, 9.004], [-8.31, 2.696, 9.004], [-4.617, 2.696, 9.004], [-12.004, -4.3, 9.004], [-8.31, -4.3, 9.004], [-12.005, 0.438, 9.233], [-8.312, 0.438, 9.233], [-4.618, 0.438, 9.233], [-0.925, 0.438, 9.233], [-15.698, 0.438, 9.233], [-4.616, -2.051, 9.813], [-8.31, 4.945, 9.813], [-15.696, -2.051, 9.813], [-12.003, -2.051, 9.813], [-8.31, -2.051, 9.813], [-13.867, 1.985, 10.278], [-10.153, 1.986, 10.29], [-6.482, 2.025, 10.246], [-2.766, 1.991, 10.298], [-10.141, -4.99, 10.296], [-6.456, -0.457, 10.856], [-2.732, -0.477, 10.801], [-17.555, -0.467, 10.762], [-13.864, -0.486, 10.894], [-10.174, -0.469, 10.789], [-6.479, -2.758, 10.994], [-10.149, 4.247, 10.974], [-6.497, 4.278, 11.073], [-13.824, -2.755, 11.002], [-10.148, -2.757, 11.05], [-12.012, 0.702, 11.555], [-8.344, 0.727, 11.528], [-4.558, 0.748, 11.54], [-0.879, 0.736, 11.451], [-15.739, 0.729, 11.531], [-12.01, 2.998, 11.642], [-8.326, 3.039, 11.698], [-4.632, 3.062, 11.603], [-11.965, -4.011, 11.71], [-8.319, -4.011, 11.75], [-4.524, -1.494, 12.199], [-8.24, 5.621, 12.37], [-15.88, -1.435, 12.282], [-11.894, -1.523, 12.298], [-8.414, -1.512, 12.213], [-13.893, 1.393, 12.764], [-10.183, 1.34, 12.817], [-6.463, 1.458, 12.64], [-2.624, 1.233, 12.782], [-10.212, -5.77, 12.877], [-6.451, -3.189, 13.22], [-10.188, 3.855, 13.187], [-6.512, 3.867, 13.342], [-13.792, -3.269, 13.198], [-10.151, -3.215, 13.337], [-6.431, -0.901, 13.337], [-2.755, -0.926, 13.902], [-6.458, 6.01, 14.218], [-13.848, -0.915, 13.413], [-10.179, -1.03, 14.034], [-12.051, 2.58, 13.951], [-8.418, 2.554, 14.008], [-4.654, 2.685, 13.856], [-11.924, -4.445, 14.061], [-8.285, -4.402, 14.145], [-12.064, 0.293, 14.12], [-8.242, 0.281, 14.016], [-4.628, 0.369, 14.0], [-0.938, 0.315, 14.536], [-15.685, 0.351, 14.26], [-4.636, -2.114, 14.552], [-8.411, 4.743, 14.677], [-15.438, -2.094, 14.536], [-12.135, -2.204, 14.734], [-8.21, -2.174, 14.537], [-6.476, -0.951, 15.668], [-11.594, -0.809, 16.732], [-17.079, -3.006, 15.892], [-10.477, 3.301, 15.607], [-15.209, 1.568, 16.437], [-12.912, -6.291, 16.895], [-6.427, 1.674, 15.098], [-10.106, 0.969, 15.41], [-16.102, -0.843, 16.64], [-9.957, 5.429, 16.488], [-7.328, -3.106, 16.602], [-12.154, -4.009, 16.48], [-7.11, 0.784, 17.159], [-13.801, -0.362, 15.764], [-18.569, -1.207, 16.643], [-4.885, -2.542, 16.851], [-9.898, -3.268, 15.949], [-14.001, -5.028, 15.186], [-4.422, 0.194, 16.649], [-8.959, -0.979, 16.722], [-14.257, -2.712, 16.681], [-8.194, 3.111, 16.714], [-12.578, 1.87, 16.442], [-10.332, -5.802, 16.48], [-3.829, -1.439, 18.825], [-8.724, -2.587, 18.814], [-13.686, -3.838, 18.905], [-7.544, 2.147, 19.071], [-12.383, 0.838, 18.861], [-17.348, -0.278, 18.826], [-3.255, 0.903, 18.94], [-8.212, -0.205, 19.06], [-13.052, -1.499, 18.788], [-6.838, 4.37, 18.689], [-11.806, 3.153, 18.9], [-9.289, -4.928, 18.742], [-5.611, 0.428, 19.046], [-10.537, -0.784, 19.004], [-15.524, -2.186, 18.948], [-9.415, 3.701, 18.941], [-6.816, -4.385, 18.691], [-11.74, -5.513, 18.912], [-1.365, -0.907, 18.893], [-6.308, -1.956, 18.851], [-11.153, -3.147, 18.663], [-5.11, 2.598, 17.882], [-10.015, 1.442, 17.983], [-14.868, 0.238, 18.758], [-4.591, 1.273, 21.112], [-9.515, 0.107, 21.112], [-14.439, -1.059, 21.112], [-8.284, 4.771, 21.112], [-5.822, -3.392, 21.112], [-10.746, -4.558, 21.112], [-5.206, -1.059, 21.112], [-10.13, -2.226, 21.112], [-15.055, -3.392, 21.112], [-8.899, 2.439, 21.112], [-13.824, 1.273, 21.112], [-11.362, -6.89, 21.112], [-2.744, -0.476, 21.112], [-7.668, -1.642, 21.112], [-12.592, -2.809, 21.112], [-6.437, 3.022, 21.112], [-11.361, 1.856, 21.112], [-16.286, 0.69, 21.112], [-7.053, 0.69, 21.112], [-11.977, -0.476, 21.112], [-16.901, -1.642, 21.112], [-10.746, 4.188, 21.112], [-8.284, -3.975, 21.112], [-13.208, -5.141, 21.112], [-6.642, -0.671, 23.258], [-11.567, -1.837, 23.258], [-16.491, -3.003, 23.258], [-10.336, 2.828, 23.258], [-15.26, 1.662, 23.258], [-12.798, -6.501, 23.258], [-6.027, 1.662, 23.258], [-10.951, 0.495, 23.258], [-15.875, -0.671, 23.258], [-9.72, 5.16, 23.258], [-7.258, -3.003, 23.258], [-12.182, -4.169, 23.258], [-8.489, 1.078, 23.258], [-13.413, -0.088, 23.258], [-18.338, -1.254, 23.258], [-4.796, -2.42, 23.258], [-9.72, -3.586, 23.258], [-14.644, -4.752, 23.258], [-4.18, -0.088, 23.258], [-9.104, -1.254, 23.258], [-14.029, -2.42, 23.258], [-7.873, 3.411, 23.258], [-12.798, 2.245, 23.258], [-10.336, -5.918, 23.258]]}, "structure_relaxed_by_DFT": {"cell_angstrom": [[-7.386, 6.997, 0.0], [-11.08, -6.997, 0.0], [0.0, 0.0, 28.757]], "elements": ["Ni", "Ni", "Ni", "Ni", "Ni", "Ni", "Ni", "Ni", "Ni", "Ni", "Si", "Si", "Si", "Si", "Si", "Si", "Si", "Si", "Si", "Si", "Ni", "Ni", "Ni", "Ni", "Ni", "Ni", "Ni", "Ni", "Ni", "Ni", "Ni", "Ni", "Ni", "Ni", "Ni", "Ni", "Ni", "Ni", "Ni", "Ni", "Si", "Si", "Si", "Si", "Si", "Si", "Si", "Si", "Si", "Si", "Ni", "Ni", "Ni", "Ni", "Ni", "Ni", "Ni", "Ni", "Ni", "Ni", "Ni", "Ni", "Ni", "Ni", "Ni", "Ni", "Ni", "Ni", "Ni", "Ni", "Si", "Si", "Si", "Si", "Si", "Si", "Si", "Si", "Si", "Si", "Ni", "Ni", "Ni", "Ni", "Ni", "Ni", "Ni", "Ni", "Ni", "Ni", "Ni", "Ni", "Ni", "Ni", "Ni", "Ni", "Ni", "Ni", "Ni", "Ni", "Si", "Si", "Si", "Si", "Si", "Si", "Si", "Si", "Si", "Si", "Ni", "Ni", "Ni", "Ni", "Ni", "Ni", "Ni", "Ni", "Ni", "Ni", "Cu", "Cu", "Cu", "Cu", "Cu", "Cu", "Cu", "Cu", "Cu", "Cu", "Cu", "Cu", "Cu", "Cu", "Cu", "Cu", "Cu", "Cu", "Au", "Au", "Au", "Au", "Au", "Au", "Cu", "Cu", "Cu", "Cu", "Cu", "Cu", "Cu", "Cu", "Cu", "Cu", "Cu", "Cu", "Cu", "Cu", "Cu", "Cu", "Cu", "Cu", "Au", "Au", "Au", "Au", "Au", "Au", "Cu", "Cu", "Cu", "Cu", "Cu", "Cu", "Cu", "Cu", "Cu", "Cu", "Cu", "Cu", "Cu", "Cu", "Cu", "Cu", "Cu", "Cu", "Au", "Au", "Au", "Au", "Au", "Au", "Cu", "Cu", "Cu", "Cu", "Cu", "Cu", "Cu", "Cu", "Cu", "Cu", "Cu", "Cu", "Cu", "Cu", "Cu", "Cu", "Cu", "Cu", "Au", "Au", "Au", "Au", "Au", "Au"], "positions_angstrom": [[-13.852, 2.156, 5.5], [-10.159, 2.156, 5.5], [-6.466, 2.156, 5.5], [-2.773, 2.156, 5.5], [-10.159, -4.841, 5.5], [-6.466, -0.36, 6.156], [-2.772, -0.36, 6.156], [-17.545, -0.36, 6.156], [-13.852, -0.36, 6.156], [-10.159, -0.36, 6.156], [-6.465, -2.65, 6.143], [-10.159, 4.346, 6.143], [-6.465, 4.346, 6.143], [-13.852, -2.65, 6.143], [-10.159, -2.65, 6.143], [-12.006, 0.926, 6.118], [-8.312, 0.926, 6.118], [-4.619, 0.926, 6.118], [-12.006, -6.071, 6.118], [-15.699, 0.926, 6.118], [-12.005, 3.131, 6.807], [-8.312, 3.131, 6.807], [-4.619, 3.131, 6.807], [-12.005, -3.866, 6.807], [-8.312, -3.866, 6.807], [-4.619, -1.458, 7.31], [-8.312, 5.539, 7.31], [-15.699, -1.458, 7.31], [-12.005, -1.458, 7.31], [-8.312, -1.458, 7.31], [-13.851, 1.484, 7.817], [-10.158, 1.484, 7.817], [-6.465, 1.484, 7.817], [-2.772, 1.484, 7.817], [-10.158, -5.513, 7.817], [-6.464, -3.036, 8.434], [-10.157, 3.96, 8.434], [-6.464, 3.96, 8.434], [-13.851, -3.036, 8.434], [-10.157, -3.036, 8.434], [-6.465, -0.737, 8.528], [-2.772, -0.737, 8.528], [-17.545, -0.737, 8.528], [-13.852, -0.737, 8.528], [-10.159, -0.737, 8.528], [-12.004, 2.696, 9.004], [-8.31, 2.696, 9.004], [-4.617, 2.696, 9.004], [-12.004, -4.3, 9.004], [-8.31, -4.3, 9.004], [-12.005, 0.438, 9.233], [-8.312, 0.438, 9.233], [-4.618, 0.438, 9.233], [-0.925, 0.438, 9.233], [-15.698, 0.438, 9.233], [-4.616, -2.051, 9.813], [-8.31, 4.945, 9.813], [-15.696, -2.051, 9.813], [-12.003, -2.051, 9.813], [-8.31, -2.051, 9.813], [-13.867, 2.051, 10.29], [-10.152, 2.059, 10.302], [-6.484, 2.088, 10.263], [-2.759, 2.058, 10.3], [-10.147, -4.925, 10.309], [-6.462, -0.428, 10.841], [-2.735, -0.436, 10.781], [-17.558, -0.438, 10.762], [-13.865, -0.444, 10.867], [-10.179, -0.433, 10.776], [-6.482, -2.706, 11.036], [-10.144, 4.31, 11.028], [-6.495, 4.327, 11.103], [-13.831, -2.696, 11.045], [-10.153, -2.696, 11.1], [-12.016, 0.76, 11.517], [-8.348, 0.78, 11.497], [-4.572, 0.79, 11.501], [-0.878, 0.778, 11.453], [-15.745, 0.786, 11.484], [-12.013, 3.048, 11.647], [-8.323, 3.077, 11.709], [-4.629, 3.097, 11.607], [-11.977, -3.954, 11.702], [-8.324, -3.959, 11.759], [-4.517, -1.432, 12.204], [-8.275, 5.648, 12.352], [-15.843, -1.374, 12.266], [-11.915, -1.441, 12.297], [-8.418, -1.44, 12.218], [-13.902, 1.385, 12.755], [-10.19, 1.325, 12.807], [-6.468, 1.445, 12.644], [-2.653, 1.257, 12.755], [-10.188, -5.729, 12.852], [-6.459, -3.166, 13.232], [-10.188, 3.864, 13.204], [-6.511, 3.888, 13.327], [-13.806, -3.225, 13.215], [-10.163, -3.177, 13.344], [-6.44, -0.886, 13.353], [-2.752, -0.91, 13.899], [-6.466, 6.04, 14.13], [-13.855, -0.906, 13.482], [-10.192, -0.988, 13.988], [-12.067, 2.605, 13.927], [-8.412, 2.572, 13.989], [-4.655, 2.691, 13.823], [-11.946, -4.421, 13.998], [-8.288, -4.379, 14.108], [-12.089, 0.328, 14.148], [-8.239, 0.309, 14.046], [-4.624, 0.376, 13.989], [-0.925, 0.344, 14.474], [-15.69, 0.379, 14.284], [-4.628, -2.101, 14.541], [-8.403, 4.764, 14.653], [-15.502, -2.084, 14.522], [-12.1, -2.19, 14.722], [-8.236, -2.162, 14.521], [-6.484, -0.964, 15.651], [-11.608, -0.79, 16.72], [-17.102, -2.998, 15.887], [-10.497, 3.277, 15.589], [-15.239, 1.588, 16.435], [-12.916, -6.327, 16.834], [-6.4, 1.7, 15.084], [-10.126, 0.96, 15.412], [-16.102, -0.854, 16.646], [-9.954, 5.383, 16.497], [-7.3, -3.1, 16.575], [-12.149, -4.054, 16.392], [-7.128, 0.781, 17.105], [-13.816, -0.342, 15.801], [-18.579, -1.217, 16.616], [-4.875, -2.544, 16.828], [-9.83, -3.345, 15.998], [-14.016, -5.035, 15.152], [-4.422, 0.165, 16.613], [-8.978, -0.989, 16.688], [-14.229, -2.717, 16.626], [-8.215, 3.102, 16.666], [-12.59, 1.882, 16.434], [-10.348, -5.84, 16.472], [-3.831, -1.431, 18.8], [-8.721, -2.609, 18.769], [-13.671, -3.831, 18.857], [-7.533, 2.139, 19.012], [-12.384, 0.833, 18.832], [-17.345, -0.291, 18.806], [-3.24, 0.908, 18.884], [-8.201, -0.231, 19.008], [-13.042, -1.507, 18.766], [-6.833, 4.357, 18.642], [-11.814, 3.146, 18.874], [-9.292, -4.944, 18.734], [-5.607, 0.424, 18.981], [-10.528, -0.809, 18.966], [-15.515, -2.193, 18.889], [-9.415, 3.706, 18.882], [-6.82, -4.394, 18.67], [-11.735, -5.516, 18.856], [-1.362, -0.909, 18.85], [-6.308, -1.965, 18.812], [-11.148, -3.156, 18.536], [-5.081, 2.59, 17.811], [-10.008, 1.432, 17.975], [-14.861, 0.231, 18.721], [-4.586, 1.277, 21.049], [-9.51, 0.111, 21.049], [-14.434, -1.055, 21.049], [-8.279, 4.776, 21.049], [-5.817, -3.387, 21.049], [-10.741, -4.553, 21.049], [-5.201, -1.055, 21.049], [-10.125, -2.221, 21.049], [-15.05, -3.387, 21.049], [-8.894, 2.444, 21.049], [-13.818, 1.277, 21.049], [-11.356, -6.885, 21.049], [-2.739, -0.472, 21.049], [-7.663, -1.638, 21.049], [-12.587, -2.804, 21.049], [-6.432, 3.026, 21.049], [-11.356, 1.86, 21.049], [-16.281, 0.694, 21.049], [-7.048, 0.694, 21.049], [-11.972, -0.472, 21.049], [-16.896, -1.638, 21.049], [-10.741, 4.193, 21.049], [-8.279, -3.97, 21.049], [-13.203, -5.136, 21.049], [-6.637, -0.666, 23.195], [-11.562, -1.832, 23.195], [-16.486, -2.998, 23.195], [-10.33, 2.832, 23.195], [-15.255, 1.666, 23.195], [-12.793, -6.497, 23.195], [-6.022, 1.666, 23.195], [-10.946, 0.5, 23.195], [-15.87, -0.666, 23.195], [-9.715, 5.164, 23.195], [-7.253, -2.998, 23.195], [-12.177, -4.164, 23.195], [-8.484, 1.083, 23.195], [-13.408, -0.083, 23.195], [-18.332, -1.249, 23.195], [-4.791, -2.415, 23.195], [-9.715, -3.581, 23.195], [-14.639, -4.747, 23.195], [-4.175, -0.083, 23.195], [-9.099, -1.249, 23.195], [-14.024, -2.415, 23.195], [-7.868, 3.415, 23.195], [-12.793, 2.249, 23.195], [-10.33, -5.914, 23.195]]}, "notes_on_the_results": {"warnings": ["The first layer's atoms have moved sideways against one another by 0.5 Å in rms, so that layer has turned or rearranged under the rest of the film, and the results are for that structure. In PET-MAD this placing takes 2.45 J/m² to part, against a median of 2.42 for all 16.", "The first layer has been pulled out of shape. For 1 of its 18 Cu, the nearest atom of the film's other layers is 3.47 Å away, against 2.57 Å as it was laid. Parting the film just behind that layer wasn't calculated.", "Relaxed from where they part, the two sides would give 3.22 J/m². The work to part is less, since a side lies lower when it's relaxed as it was first made.", "In every placing that PET-MAD tried, some atom left its layer, so this interface is not abrupt."]}, "run_times": ["search of a film's placings with PET-MAD (216 atoms): 433 s on 16 vCPUs (AMD EPYC).", "r²SCAN+rVV10 relaxation of a slab (216 atoms): 598 s on 60 vCPUs (AMD EPYC).", "r²SCAN+rVV10 relaxation of a slab, 5 runs (96 to 120 atoms): 145 to 3,988 s each on 16 vCPUs (AMD EPYC)."]}